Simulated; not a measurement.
{"formula": "K5SnBi3", "space_group": "P2_1/c", "property": "relaxed structure and formation energy", "method": {"name": "r²SCAN+rVV10", "program": "dft"}, "notes": ["A learned potential took the relaxation's first steps, and DFT finished it. No distortion of lower symmetry was looked for, except any that an order of spins or orbitals brings, so the crystal may be unstable against one.", "The hull is built from a list of measured and predicted phases of these elements, in the same method. Most of those were relaxed by a learned potential and then loosely by DFT, which in a few left the potential's cell as it was.", "Without spin–orbit coupling, which lowers free atoms of Tl, Pb, Bi and Po, the cohesive energy is too high.", "A label such as K1 counts that element's sites, in the structure's order.", "The formation energy is relative to bcc K, grey Sn and rhombohedral Bi.", "Our list of phases has no other structure of this formula, so none was compared.", "Without spin–orbit coupling, the gap in r²SCAN+rVV10 of a compound of Pb, Bi or Po can be far wider than the real one, as it is in PbTe and Bi₂Te₃.", "With spin–orbit coupling a gap in r²SCAN+rVV10 is usually too narrow, so it needn't be nearer the real one than the gap without."], "caution": "Some of these results are doubtful; see the notes after them.", "values": {"formation_energy_eV_per_atom": -0.483, "energy_above_hull_meV_per_atom": 7, "cohesive_energy_eV_per_atom": 2.23, "band_gap_eV": 0.32, "gap_is_direct": true, "least_direct_gap_eV": 0.32, "density_g_per_cm3": 4.37, "volume_Å3_per_atom": 39.71, "magnetic_order": "none", "formation_energy_with_spin_orbit_eV_per_atom": -0.488, "band_gap_with_spin_orbit_eV": 0.0, "states_at_fermi_level_with_spin_orbit_per_eV_per_atom": null, "dimensions_of_bonding": 3, "is_polar": false, "nearest_neighbours_Å": {"Sn–Bi": 2.92, "K–Bi": 3.51}, "neighbours": {"K1": "4 Bi at 3.51 to 3.73 Å and 8 K at 3.86 to 4.39 Å", "K2": "6 Bi at 3.60 to 4.41 Å, 2 Sn at 3.81 and 4.17 Å and 7 K at 3.86 to 4.56 Å", "K3": "6 Bi at 3.64 to 4.30 Å, 5 K at 3.83 to 4.42 Å and 2 Sn at 3.84 and 3.89 Å", "K4": "4 Bi (2 at 3.53, 1 at 3.55 and 1 at 3.56 Å), 7 K at 3.83 to 4.32 Å and 1 Sn at 4.18 Å", "K5": "4 Bi at 3.55 to 3.76 Å, 6 K at 3.99 to 4.42 Å and 2 Sn at 4.04 and 4.10 Å [1 more Bi at 4.45 Å]", "Sn": "4 Bi (2 at 2.92 and 2 at 3.00 Å), 7 K at 3.81 to 4.18 Å and 1 Sn at 4.14 Å", "Bi1": "1 Sn at 2.92 Å and 8 K (7 at 3.51 to 3.73 and 1 at 4.30 Å) [1 more K at 5.14 Å]", "Bi2": "1 Sn at 2.92 Å and 7 K at 3.53 to 3.92 Å [2 more K at 4.41 to 4.45 Å]", "Bi3": "2 Sn at 3.00 Å (87° apart) and 8 K at 3.53 to 4.17 Å"}, "lowest_mixture_of_other_formulas": [{"formula": "K8SnBi4", "space_group": "Fd-3m", "share_of_atoms": 0.481, "formation_energy_eV_per_atom": -0.516, "structure_is_by_analogy": true}, {"formula": "K2SnBi", "space_group": "Pbcm", "share_of_atoms": 0.296, "formation_energy_eV_per_atom": -0.458, "structure_is_from": "the Materials Project"}, {"formula": "KBi", "space_group": "P2_1/c", "share_of_atoms": 0.222, "formation_energy_eV_per_atom": -0.477, "structure_is_from": "the Materials Project"}], "energy_above_that_mixture_meV_per_atom": 7}, "measured": ["Measured at an unlisted temperature: a = 10.105 Å, b = 8.818 Å, c = 19.212 Å and β = 121.67° (Zeitschrift für Kristallographie 205, 323, 1993; COD 8104463). The relaxed volume is 1.9% smaller. In the measured cell, the relaxed fractional coordinates put every atom within 0.04 Å of its measured place.", "Measured: volume 40.47 Å³/atom (diffraction)."], "structure": {"cell": {"a": 10.039, "b": 8.74, "c": 19.103, "beta": 121.48}, "sites": [["K", "4e", 0.0017, 0.1823, 0.4223], ["K", "4e", 0.0594, 0.5015, 0.7565], ["K", "4e", 0.2966, 0.4995, 0.5886], ["K", "4e", 0.3158, 0.1645, 0.7396], ["K", "4e", 0.4103, 0.5163, 0.077], ["Sn", "4e", 0.3377, 0.6465, 0.4114], ["Bi", "4e", 0.0731, 0.7358, 0.9192], ["Bi", "4e", 0.3487, 0.7393, 0.2679], ["Bi", "4e", 0.3525, 0.1942, 0.9333]], "relaxed_in": "r²SCAN+rVV10", "before_relaxation": {"source": "a measured one from the Crystallography Open Database", "space_group": "P2_1/c", "cell": {"a": 10.105, "b": 8.818, "c": 19.212, "beta": 121.67}, "sites": [["K", "4e", 0.001, 0.1857, 0.4222], ["K", "4e", 0.06, 0.5013, 0.7562], ["K", "4e", 0.2961, 0.5003, 0.5877], ["K", "4e", 0.316, 0.162, 0.7394], ["K", "4e", 0.4109, 0.5179, 0.0753], ["Sn", "4e", 0.3381, 0.647, 0.4116], ["Bi", "4e", 0.0723, 0.7378, 0.919], ["Bi", "4e", 0.3513, 0.7405, 0.2683], ["Bi", "4e", 0.3515, 0.1922, 0.9327]]}}, "notes_on_the_results": {"notes": ["The values with spin–orbit coupling rest on a further run, with no atom moved. All the others leave it out. Its states at the Fermi level have no value with spin–orbit coupling, since the mesh of k-points doesn't resolve so few.", "With a gap as narrow as this crystal's, r²SCAN+rVV10 can put the wrong valley lowest, as it does in Ge.", "The relaxed crystal is itself among the listed phases, one from the Materials Project, and the Materials Project or the COD lists a sample in its space group.", "No moments survive from a start with parallel spins.", "The band gap is direct, at Γ.", "With spin–orbit coupling any gap is at most 0.02 eV."], "on_the_method": {"known_error": "On compounds with a large volume per atom in our tests, it missed measured formation enthalpies by 0.06 eV per atom and volumes by 1.7% on average. Its competing phases and elements may have used any of our builds. Put on one zero, their energies agreed within 0.13 meV per atom in nine of ten, but about one magnetic run in fifty ended in another state."}}, "run_times": {"relaxation_and_ground_state": ["The learned potential PET-MAD, first guess at the structure, which DFT may not use (36 atoms): 15 s on 4 vCPUs (AMD EPYC).", "r²SCAN+rVV10 single point, 4 runs (36 atoms): from 6 s (12 k-points, light settings) to 26 s (8 k-points, spin-polarised) on 16 vCPUs (AMD EPYC), summing to 66 s.", "r²SCAN+rVV10 relaxation, 2 runs (36 atoms): 29 s (36 k-points, 2 steps) and 50 s (18 k-points, 6 steps) on 16 vCPUs (AMD EPYC).", "r²SCAN+rVV10 single point with band energies, 4 runs (36 atoms, 18 k-points): from 18 s (bands at 1 k-point) to 55 s (bands at 66 k-points) on 16 vCPUs (AMD EPYC), summing to 2.0 min.", "r²SCAN+rVV10+SOC single point with band energies (36 atoms, 12 k-points, bands at 13 k-points): 79 s on 16 vCPUs (AMD EPYC).", "r²SCAN+rVV10+SOC single point with density of states (36 atoms, 18 k-points, 144-point k-mesh for the density of states): 48 min on 16 vCPUs (AMD EPYC).", "Together these used 14 vCPU-hours."]}}